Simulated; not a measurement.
{"formula": "Fe8Ga", "space_group": "I4/mmm", "property": "relaxed structure and formation energy", "method": {"name": "r²SCAN", "program": "dft", "known_error": "On magnetic metals in our tests, it missed measured formation enthalpies by 0.08 eV per atom and volumes by 2% on average. Its competing phases and elements may have used one too. Put on one zero, their energies agreed within 0.13 meV per atom in nine of ten, but about one magnetic run in fifty ended in another state."}, "notes": ["A learned potential took the relaxation's first steps, and DFT finished it. No distortion of lower symmetry was looked for, except any that an order of spins or orbitals brings, so the crystal may be unstable against one.", "The hull is built from a list of measured and predicted phases of these elements, in the same method. Most of those were relaxed by a learned potential and then loosely by DFT, which in a few left the potential's cell as it was.", "In our tests the cohesive energies of 22 transition metals missed by 0.4 eV per atom on average, and a compound carries its elements' errors in proportion.", "The states at the Fermi level are averaged over about 0.1 eV.", "A label such as Fe1 counts that element's sites, in the structure's order.", "The formation energy is relative to ferromagnetic bcc Fe and α-Ga.", "Our list of phases has no other structure of this formula, so none was compared.", "r²SCAN puts the magnetic metals Cr, Fe and Co too low in energy beside many of their compounds, so one that has been made can seem unstable, most of all where that element is among its competing phases. In our tests, the formation energies of CoSb, Co₂P, Zr₂Co, HfCo₂, FeGe, FeSi and Cr₃Si lay about 0.1 to 0.2 eV per atom above measured ones, but those of Pt's alloys with Cr or Fe (CrPt₃, FePt, FePt₃ and Fe₃Pt) lay about as far below.", "r²SCAN can give a metal moments that are too large, or that the real one lacks, and can choose the wrong order."], "values": {"formation_energy_eV_per_atom": -0.042, "energy_above_hull_meV_per_atom": 18, "cohesive_energy_eV_per_atom": 4.5, "band_gap_eV": 0.0, "states_at_fermi_level_per_eV_per_atom": 0.54, "unenhanced_sommerfeld_coefficient_mJ_per_K2_per_mol_of_atoms": 1.28, "density_g_per_cm3": 7.96, "volume_Å3_per_atom": 11.97, "magnetic_order": "ferromagnetic", "kind_of_order_is_decided_in_this_method": true, "net_moment_μB_per_formula_unit": 20.89, "dimensions_of_bonding": 3, "is_polar": false, "nearest_neighbours_Å": {"Fe–Fe": 2.44, "Fe–Ga": 2.52}, "neighbours": {"Fe1": "12 Fe (6 at 2.44 to 2.50 and 6 at 2.82 to 2.97 Å) and 2 Ga at 2.52 Å", "Fe2": "11 Fe (8 at 2.49 to 2.50 and 3 at 2.82 to 2.83 Å) and 1 Ga at 2.84 Å", "Ga": "12 Fe (8 at 2.52 and 4 at 2.84 Å) and 2 Ga at 2.97 Å"}, "lowest_mixture_of_other_formulas": [{"formula": "Fe5Ga", "space_group": "C2/m", "share_of_atoms": 0.667, "formation_energy_eV_per_atom": -0.09, "structure_is_by_analogy": true}, {"formula": "Fe", "share_of_atoms": 0.333}], "energy_above_that_mixture_meV_per_atom": 18}, "structure": {"cell": {"a": 8.518, "c": 2.968}, "sites": [["Fe", "8h", 0.3305, 0.3305, 0], ["Fe", "8i", 0.3337, 0, 0], ["Ga", "2a", 0, 0, 0]], "relaxed_in": "r²SCAN", "before_relaxation": {"source": "a calculated one from the Alexandria database", "space_group": "I4/mmm", "cell": {"a": 8.569, "c": 2.88}, "sites": [["Fe", "8h", 0.3292, 0.3292, 0], ["Fe", "8i", 0.3339, 0, 0], ["Ga", "2a", 0, 0, 0]]}}, "notes_on_the_results": {"notes": ["The relaxed crystal is itself among the listed phases, one from Alexandria."]}, "run_times": {"relaxation_and_ground_state": ["The learned potential PET-OMat, first guess at the structure, which DFT may not use (9 atoms): 10 s on 4 vCPUs (AMD EPYC).", "r²SCAN single point, 17 runs: from 5 s (9 atoms, 81 k-points, spin-polarised) to 2.7 min (36 atoms, 216 k-points, spin-polarised) on 4 vCPUs, summing to 10 min.", "r²SCAN relaxation, 2 runs (spin-polarised): 9 s (18 atoms, 225 k-points, 2 steps) and 11 s (9 atoms, 375 k-points, 6 steps) on 16 vCPUs.", "r²SCAN relaxation, 3 runs (18 atoms, spin-polarised): from 35 s (162 k-points, 7 steps) to 1.8 min (225 k-points, 10 steps) on 4 vCPUs, summing to 3.1 min.", "r²SCAN relaxation (36 atoms, 90 k-points, spin-polarised, 7 steps): 6 s on one H100 GPU.", "r²SCAN single point with band energies (9 atoms, 768 k-points, bands at 229 k-points, spin-polarised): 38 s on 4 vCPUs (AMD EPYC 9R45).", "Together these used 62 vCPU-minutes and 6 s of an H100."]}}